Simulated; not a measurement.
{"formula": "Rb3KTl2F6", "space_group": "C2/m", "property": "refractive index and optical absorption", "method": {"name": "r²SCAN by independent particles, moved to HSE06's gap, without excitons, local fields, phonons or spin–orbit coupling", "program": "dft", "known_error": "In our tests on 54 crystals with direct gaps over 1.2 eV, it missed the refractive index measured below the gap by 3% on average, while Abbe numbers were about a quarter too high, and absorption near the edge was often only half the measured."}, "notes": ["If p, d or f levels of Tl form a band edge, spin–orbit coupling mixes them, which can brighten a weak or forbidden transition, though not one that parity forbids.", "The onsets share the error of HSE06's gap. In our tests on ten halides of Tl or Pb, HSE06 without spin–orbit coupling missed the measured gap by 0.3 eV on average, either way.", "In our tests on five halides of Tl or Pb, HSE06's gap with the coupling was 0.4 to 1.0 eV narrower than the measured one.", "Coordinates of k are in the reciprocal axes of the conventional cell.", "The remaining notes are on the crystal's structure and ground state.", "Without spin–orbit coupling, the gap in r²SCAN of a halide of Tl or Pb is typically about 10% too narrow.", "With spin–orbit coupling a gap in r²SCAN is usually too narrow, so it needn't be nearer the real one than the gap without."], "caution": "Some of these results are doubtful; see the notes after them.", "values": {"refractive_index_at_long_wavelengths": 1.64, "electronic_permittivity": 2.68, "refractive_index_at_589_nm": 1.66, "refractive_index_at_589_nm_by_polarisation": {"perpendicular to the ab plane": 1.66, "along a": 1.67, "along b": 1.67}, "birefringence_at_long_wavelengths": 0.009, "birefringence_at_589_nm": 0.011, "abbe_number": 33, "onset_of_direct_absorption_at_1_per_μm_eV": 5.46, "onset_above_band_gap_eV": 0.46, "onset_of_direct_absorption_at_10_per_μm_eV": 5.53, "direct_absorption_at_589_nm_per_μm": 0, "efficiency_of_an_ideal_solar_cell_0.5_μm_thick_by_direct_absorption_percent": 0.0}, "structure": {"cell": {"a": 6.811, "b": 11.788, "c": 6.817, "beta": 109.48}, "sites": [["Rb", "2a", 0, 0, 0], ["Rb", "4g", 0, 0.3313, 0], ["K", "2d", 0, 0.5, 0.5], ["Tl", "4h", 0, 0.1659, 0.5], ["F", "4i", 0.2571, 0, 0.7453], ["F", "8j", 0.2434, 0.3377, 0.7437]], "relaxed_in": "r²SCAN", "starting_structure": "a calculated one from the Alexandria database"}, "ground_state": {"method": "r²SCAN", "program": "dft", "energy_above_hull_meV_per_atom": 20, "magnetic_order": "none"}, "notes_on_the_results": {"notes": ["Every transition is moved up by 0.74 eV, which makes the least direct gap 5.00 eV, as in HSE06. That is also its band gap.", "The transition across r²SCAN's least direct gap, at the zone-boundary point k = (0, 0, 0.5), is forbidden or nearly so: its Kane energy 2|p|²/m is under 0.01 eV. The first transition at that point whose mean Kane energy is 1 eV or more lies 0.47 eV higher.", "Direct absorption that is under 1 per μm, but can still matter in a thick piece, begins at the least direct gap of 5.00 eV.", "The polarisations' onsets lie close together: their spread, from where one reaches 1 per μm to where all do, is 0.01 eV.", "Up to 12 eV, the mean ε₂, smoothed by 0.1 eV, has peaks of 3.1 at 5.9 eV, 3.0 at 7.9 eV and 1.9 at 10.3 eV.", "Spin–orbit coupling, which is left out, narrows the least direct gap by 0.16 eV, and may move the onsets by as much."]}, "run_times": {"this_property": ["HSE06 single point with band energies (12 atoms, 3×3×3 k-mesh, bands at 7 k-points): 39 s on 16 vCPUs (Intel Xeon).", "r²SCAN single point with independent-particle optics (12 atoms, 4×4×4 k-mesh, 102 bands, k·p interpolation between the k-points): 1.8 min on 4 vCPUs (Intel Xeon).", "r²SCAN single point with independent-particle optics (12 atoms, 4×4×4 k-mesh, 1 k-point for the optics, 26 empty bands): 25 s on 4 vCPUs (Intel Xeon).", "Together these used 19 vCPU-minutes."]}}